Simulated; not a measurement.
{"formula": "CoGeRuO6", "space_group": "P-31c", "property": "lattice thermal conductivity", "of": {"temperature_K": 300}, "method": {"name": "the phonons' Boltzmann equation with three-phonon, four-phonon and isotope scattering but none by electrons or spins, and wave-like tunnelling between branches, on forces from r²SCAN+U", "program": "The DFT code, phono3py 4.13 and FourPhonon 1.3, with our own scripts for the force constants", "known_error": "In our test on six metals, against the lattice's part in published calculations that have the electrons' scattering, three came within 15% and three were about 2 to 4 times too high, and four carbides and nitrides that we checked for their high values were 4 to 9 times too high."}, "notes": ["The crystal is taken as perfectly ordered, and any mixing of its elements on one kind of site, as in a solid solution, would usually lower the conductivity, and greatly if their masses differ widely.", "The conductivity is a mean over directions, for the perfect lattice as it is at 0 K, whether or not that survives to this temperature.", "The force constants were fitted to the forces in 78 randomly displaced supercells, without the long-range forces of Born charges, which need a gap.", "The forces are those of the ferrimagnetic state that was calculated, at 0 K. Heat that the spins carry is left out, and so is their scattering of phonons. That scattering would lower the lattice's part, above all where the spins are disordered.", "The strongest bonds set the cubic forces' share, which says little of a loosely held atom.", "The carriers' medians are weighted by the heat that each mode carries, and that of the free path needn't be the product of the other two. These medians follow whichever modes still carry the heat, so more scattering can raise them.", "Branches are counted from the lowest at each wavevector.", "The phonons' mesh has 405 wavevectors, and a listed mode's share of the heat is that of all its equivalent wavevectors together. The modes nearest Γ also stand for the longer waves that the mesh misses, so their shares, and those of the lowest frequencies, depend on the mesh.", "Tunnelling between branches is in the conductivity, and is left out of the shares of the heat and of the medians.", "The heat capacity and the diffusivity too are the vibrations' alone.", "The supercells' electrons are smeared by 0.2 eV, which weakens any anomaly that comes from the Fermi surface.", "Wavevectors q are in the reciprocal axes of the conventional cell.", "The remaining notes are on the crystal's structure and ground state.", "r²SCAN+U can choose the wrong magnetic order, or give one to a crystal that really has none."], "caution": "Some of these results are doubtful; see the notes after them.", "values": {"conductivity_W_per_m_K": 8.6, "conductivity_by_axis_W_per_m_K": {"a": 9.5, "b": 9.5, "c": 6.8}, "isotopically_pure_conductivity_W_per_m_K": 8.7, "conductivity_in_100_nm_grains_W_per_m_K": 5.6, "conductivity_by_axis_within_one_100_nm_grain_W_per_m_K": {"a": 6.2, "b": 6.2, "c": 4.5}, "frequency_below_which_heat_is_carried_in_100_nm_grains_cm-1": {"50%": 100, "90%": 219}, "percent_of_heat_by_the_lowest_three_branches_in_100_nm_grains": 54, "lattice_thermal_diffusivity_mm2_per_s": 2.9, "isochoric_heat_capacity_MJ_per_m3_K": 3.01, "heat_carriers": {"median_free_path_nm": 35, "median_speed_km_per_s": 3.5, "median_lifetime_ps": 10, "percent_of_heat_capacity_that_carries_half_the_heat": 0.89}, "frequency_below_which_heat_is_carried_cm-1": {"50%": 75, "90%": 197}, "percent_of_heat_by_frequency_cm-1": {"0 to 50": 23, "50 to 100": 39, "100 to 150": 20, "150 to 200": 8, "200 to 250": 4, "250 to 300": 3, "over 300": 3}, "percent_of_heat_by_branch": {"1": 15, "2": 30, "3": 21, "4": 6, "5": 9, "6": 1, "7 to 54": 18}, "modes_that_carry_the_most_heat": [{"branch": 3, "at": "q = (1/9, 0, 0)", "equivalent_wavevectors": 6, "frequency_cm-1": 62, "speed_km_per_s": 7.1, "lifetime_ps": 22, "percent_of_heat": 8.2}, {"branch": 2, "at": "q = (1/9, 0, 0)", "equivalent_wavevectors": 6, "frequency_cm-1": 34, "speed_km_per_s": 3.8, "lifetime_ps": 75, "percent_of_heat": 8.1}, {"branch": 2, "at": "q = (1/9, 0, 1/5)", "equivalent_wavevectors": 12, "frequency_cm-1": 43, "speed_km_per_s": 3.5, "lifetime_ps": 44, "percent_of_heat": 6.8}, {"branch": 3, "at": "q = (1/9, 0, 1/5)", "equivalent_wavevectors": 12, "frequency_cm-1": 74, "speed_km_per_s": 6.4, "lifetime_ps": 11, "percent_of_heat": 5.7}, {"branch": 3, "at": "q = (0, 0, 1/5)", "equivalent_wavevectors": 2, "frequency_cm-1": 45, "speed_km_per_s": 5.7, "lifetime_ps": 50, "percent_of_heat": 3.8}, {"branch": 2, "at": "q = (1/9, 0, 2/5)", "equivalent_wavevectors": 12, "frequency_cm-1": 63, "speed_km_per_s": 3.3, "lifetime_ps": 22, "percent_of_heat": 2.4}, {"branch": 1, "at": "q = (1/9, 0, 1/5)", "equivalent_wavevectors": 12, "frequency_cm-1": 42, "speed_km_per_s": 3.6, "lifetime_ps": 14, "percent_of_heat": 2.3}, {"branch": 5, "at": "q = (2/9, 0, 1/5)", "equivalent_wavevectors": 12, "frequency_cm-1": 127, "speed_km_per_s": 6.2, "lifetime_ps": 5.3, "percent_of_heat": 1.9}], "heat_capacity_weighted_anharmonic_linewidth_percent_of_frequency": 1.8, "cubic_forces_at_classical_thermal_displacements_percent_of_harmonic": 15, "four_phonon_percent_of_heat_carrying_phonons_scattering": 3, "tunnelling_percent_of_conductivity": 4}, "structure": {"cell": {"a": 4.956, "c": 8.634}, "sites": [["Co", "2b", 0, 0, 0], ["Ge", "2c", "1/3", "2/3", 0.25], ["Ru", "2d", "2/3", "1/3", 0.25], ["O", "12i", 0.0054, 0.3557, 0.1315]], "relaxed_in": "r²SCAN+U (U = 2.3 eV on Co)", "starting_structure": "a calculated one from the Alexandria database"}, "ground_state": {"method": "r²SCAN+U", "program": "dft", "energy_above_hull_meV_per_atom": 99, "magnetic_order": "ferrimagnetic"}, "notes_on_the_results": {"notes": ["Those differ slightly, which adds to the error of any difference between the runs, and can by itself fail a check.", "In r²SCAN+U the crystal has no gap, or one of under 0.1 eV. Heat that electrons carry, which is most of a good metal's, is left out, and so is their scattering of phonons. In our test, InAs, InSb and black phosphorus, whose calculated gaps are under 0.1 eV, came within 13% of their measured conductivities. Cu, TiC and θ-TaN came within 15% of the lattice's part in published calculations that have that scattering, but W was 4 times as high. Al was about 2 to 3.5 times as high as published even without it. TiN, HfN, TaC and NbC, which were checked for their high values, were 4 to 9 times as high as published lattice parts.", "The conductivity would be 3% higher without four-phonon scattering, and unchanged in the relaxation-time approximation.", "Our own correction for the longest sound waves, which phono3py's mesh samples poorly, gives 15% of the conductivity.", "The grains' walls are taken to scatter every phonon. The conductivity in grains includes 0.34 W/(m K) of tunnelling, which was calculated again with the walls' scattering added to the modes' widths. The values by axis within one grain include tunnelling.", "Tunnelling isn't calculated again for the mean values without four-phonon scattering and with one isotope of each element, but is held at 0.34 W/(m K).", "By the fitted force constants, the lowest optical mode at Γ is 100 cm⁻¹, moving the atoms mostly perpendicular to c, with 39% of its kinetic energy on Ru, 32% on Ge and 29% on O; and the lowest mode of the waves that double the cell, at A, is 62 cm⁻¹, moving the atoms mostly perpendicular to c, with 33% of its kinetic energy on Ru, 28% on O, 25% on Ge and 14% on Co. A mode can be low because its atoms are heavy, so these shares needn't show which atom is held most loosely.", "A separate calculation of its harmonic spectrum, by frozen waves, found no imaginary mode at its own wavevectors.", "The remaining notes are on the crystal's structure and ground state.", "The Co and Ru ions lie on a symmetry axis and, by a rough count from the net moment, may have their d level partly filled, and no run started from a Jahn–Teller distortion that alternates from ion to ion. So r²SCAN+U could have missed a gap that needs such a distortion, or an order of the orbitals or charges.", "The crystal comes out as a metal with its U, which suits insulators: a U favours moments, and an order of charges or orbitals that would open a gap can be missed.", "The ground state leaves out spin–orbit coupling, which is strong on Ru, and can change or remove the moments, and with them the order and any gap."]}, "run_times": {"this_property": ["Drawing of randomly displaced supercells: 2 s on 4 vCPUs (AMD EPYC).", "r²SCAN+U single point, 79 runs (spin-polarised): from 69 s (54 atoms, 3×3×3 k-mesh) to 11 min (90 atoms, 48 k-points) on 16 vCPUs, summing to 5.5 h.", "r²SCAN+U single point, with its SCF unconverged, 2 runs (spin-polarised): 36 min (72 atoms, 3×3×3 k-mesh) and 83 min (90 atoms, 30 k-points) on 16 vCPUs (Intel Xeon).", "r²SCAN+U single point, 2 runs (spin-polarised): 27 min (72 atoms, 3×3×3 k-mesh) and 66 min (90 atoms, 30 k-points) on 32 vCPUs (Intel Xeon).", "r²SCAN+U single point (90 atoms, 30 k-points, spin-polarised): 46 min on 16 vCPUs (Intel Xeon).", "phono3py and FourPhonon, phonon Boltzmann transport with three-phonon scattering and randomly sampled four-phonon processes, after a fit of force constants to given forces (18 atoms, 405 three-phonon q-points): 3.9 min on 16 vCPUs (Intel Xeon).", "Together these used 182 vCPU-hours."]}}